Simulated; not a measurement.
{"defect": "interstitial H", "place": "3.1 Å into the amorphous SiO₂ from interface 1, the Si face, (0001), of 4H-SiC under SiO₂", "stack": "SiO₂ on the polar faces of 4H-SiC (model 3)", "series": ["interstitial H in a stack of SiO₂ on the polar faces of 4H-SiC (model 3), by its depth at interface 1, the Si face, (0001), of 4H-SiC under SiO₂"], "model": "The clean cell has 280 atoms and is 11.1 × 11.1 Å in the plane. It repeats 15 Å of 4H-SiC and 12 Å of amorphous SiO₂, with no vacuum. In the plane the 4H-SiC has r²SCAN's lattice constant (a = 3.078 Å). The film is one small, fully bonded network of about 2.2 g/cm³, which stands in for the glass. Interface 1 has 11 Si–O bonds to the film, with one C adatom on a hollow between three Si (the H3 site). Interface 2 has six C–Si and three C–O bonds to the film. The cell is one of 48 networks that were annealed by switching bonds under a model of springs, with eight H atoms on chosen sorts of site. The learned potential PET-MAD relaxed the lowest, and r²SCAN chose among eight for a low energy, a clean gap, a small field in the channel and a usual density. The cell was aged until 47 anneals and pushes with PET-MAD proposed nothing that r²SCAN put 0.01 eV lower. r²SCAN then relaxed its atoms and its period. A real interface has many local structures, and this is only one.", "method": "Plane-wave PAW DFT in our DFT code, with waves that fade out about a cutoff of 510 eV and end at 561, the one k-point (¼, ¼, ¼) and 0.01 eV of Gaussian smearing. The meta-GGA r²SCAN and the screened hybrid HSE06 each relaxed all the atoms, at a fixed lattice. The learned potential PET-MAD, which knows no charge, relaxed 74 starts near this site and proposed 27 forms. Rough neutral single points, and then the relaxed states' orbitals, suggested which charges could be stable with the Fermi level between about -1.6 and 4.7 eV on HSE06's scale below. No charge past ±4 was tried, nor past ±2 in a cell that differs from the clean one only by an O atom or an added H. r²SCAN relaxed the likeliest forms, and some that were built by rule, with the charge +1, 0 or −1. In each charge that it held, it also relaxed any new form among the lowest two that another learned potential found from those forms and 32 or more distortions. That search had two rounds, whose starts and forms are counted together, repeats included. The second had more and other distortions, and handed up to twice as many forms to r²SCAN. HSE06 relaxed the lowest of them and further starts, with the charge +1, 0 or −1. Each charge's lowest state was then solved again, in every functional, with a free spin and a search for lower electronic states. A charge counts only if it stays at the defect. Its periodic images are removed by this study's own solution of Komsa and Pasquarello's model, with a Gaussian charge and a fitted dipole between layers of calculated permittivity, lined up at the far atoms. As a check, HSE06 relaxed each state again in a cell of twice the area, without that search. A layer's band edges are calculated apart, in the same functional on a k-mesh, and lined up by the potential at its inner atoms. They are the bulk material's, and lack a thin layer's confinement, though a monolayer's are those of the lone sheet. A crystal's have r²SCAN's shift from spin–orbit coupling, which nothing else has, and a glass's lie in the tails of its bands. No energy has vibrations or temperature.", "known_errors": "Against 10 measured levels of dangling bonds at Si and SiC under SiO₂, HSE06 was 0.58 eV off on average (28% of the gap). That failed our check, as it did no better between like cases than predicting no change. On Si its +1/0 levels were on average 0.31 eV too low (28%), and its 0/−1 levels 0.13 eV too high (12%). On SiC those of a C adatom over a second-layer C, which may not be the measured centre, were 2.01 eV too high (62%). On the hollow site, which was tried afterwards, its +1/0 level was 0.43 eV too low (13%), and its 0/−1 level 0.92 eV too high (28%). Against 46 measured levels of main-group defects in bulk crystals, placed in the middle of such stacks' channels, HSE06 gave a value for 43, and was 0.13 eV off on average (7% of the gap). That missed our marks, but beat predicting no change between like cases. Against 24 measured levels of transition metals placed likewise, HSE06 was 0.18 eV off on average (13% of the gap). That passed our check. Against 9 measured levels in insulators, which are less surely assigned, HSE06 gave a value for 7, and was 0.54 eV off on average (8% of the insulator's calculated gap), mostly too low. That missed our marks, but beat predicting no change between like cases. Against 36 measured valence offsets at insulators, HSE06 was 0.73 eV off on average (36% of their size), mostly too low. That missed our marks, but beat predicting no change between like cases. HSE06's isotropic hyperfine couplings were a median of 22% from 9 measured ones. That missed our marks, but beat predicting no change between like cases. This stack's HSE06 barrier for holes from 4H-SiC into amorphous SiO₂, at its (0001) face, is 0.30 eV (11%) under the median of 4 laboratories' measurements, which span 1.1 eV. This stack's HSE06 barrier for electrons from the valence edge of 4H-SiC into amorphous SiO₂, at its (0001) face, is 1.05 eV (18%) under one laboratory's measurement. A 4×4 k-mesh moved r²SCAN's formation energies of seven defects by up to 0.03 eV (about 1%) in a stack on Si that is 12 Å wide, and a Si vacancy's by 0.18 eV (about 5%) in one of 11 Å. The search for forms had one round unless the method says two, and it can miss a lower one, above all in a glass. After one round, a harder search put some charge over 0.1 eV lower in r²SCAN in 18 of 70 random defects, by 0.55 eV on average (19% of those formation energies) and up to 1.3. After two, a third round did so in 8 of 50 others, by 0.47 eV on average (23% of those formation energies) and up to 1.0. A state with fewer than two unpaired electrons had our DFT code's light search for lower electronic states, and its standard one lowered none of 180 such states. In 139 defects, VASP's r²SCAN levels on the same structures differed by 0.02 eV on average (0.8% of the first layer's HSE06 gap).", "notes": ["In HSE06's charge 0 the defect's rebonding has left Si179 short of a bond, about 5 Å away and 0.7 Å into the 4H-SiC from interface 1, the Si face, (0001), of 4H-SiC under SiO₂. In charge 0 an unpaired electron is centred there. A carrier on such an atom counts as staying at the defect, but the place given and the model of the images don't follow it there. ", "In HSE06's charge 0 one of the stack's own H atoms has left its bond (Si179–H183) to form H₂, which makes another defect. Its energy and levels include that reaction.", "The defect may have further levels in its own layer's wider gap, since a charge whose orbital lies in the bands of 4H-SiC can't be kept on it here.", "In charge +1 it lies 1.5 Å into the amorphous SiO₂ from interface 1, the Si face, (0001), of 4H-SiC under SiO₂."], "conventions": "Edges, levels and orbitals count from each functional's own valence edge of 4H-SiC, where that layer comes nearest to the defect. A formation energy has the Fermi level there, and exchanges atoms with H₂ molecules. Atoms keep their numbers in the clean stack. The near atoms' places count from the defect's centre, with z across the layers. Each is at its periodic image nearest that, so a bond may cross the cell's edge. An IAO charge is an atom's charge in our DFT code's intrinsic atomic orbitals. A distortion includes any shift of whole layers against each other, which so small a cell can exaggerate.", "band_edges_eV": {"HSE06": {"4H-SiC": {"valence": 0.0, "conduction": 3.13}, "amorphous SiO₂": {"valence": -2.61, "conduction": 4.86}}, "HISS": {"4H-SiC": {"valence": 0.0, "conduction": 3.67}, "amorphous SiO₂": {"valence": -2.97, "conduction": 5.57}}, "TASK": {"4H-SiC": {"valence": 0.0, "conduction": 2.96}, "amorphous SiO₂": {"valence": -2.42, "conduction": 6.08}}, "r²SCAN": {"4H-SiC": {"valence": 0.0, "conduction": 2.6}, "amorphous SiO₂": {"valence": -2.17, "conduction": 4.19}}, "G₀W₀ from HSE06, in the bulk crystal, on HSE06's scale, with no like correction to the defect's levels": {"known_error": "G₀W₀'s edges aren't shown to be better than the hybrids'. It has no vertex terms or vibrations, its gap of Si is 1.41 eV, or 26% over the 1.12 measured at room temperature, and a start from r²SCAN made seven crystals' gaps 6 to 15% narrower.", "4H-SiC": {"valence": -0.68, "conduction": 3.01}}}, "lowest held charges as the Fermi level rises through the gap of 4H-SiC": {"HSE06": ["+1", "−1"], "HISS": ["+1", "−1"], "TASK": ["+1", "0", "−1"], "r²SCAN": ["+1", "−1"]}, "charge_transition_levels": [{"charges": "+1/0", "eV": {"HSE06": 2.19, "HISS": 2.55, "TASK": 1.11, "r²SCAN": 1.62}, "against 4H-SiC": {"in the gap": ["HSE06", "HISS", "TASK", "r²SCAN"]}, "in_HSE06": {"both_charges_can_be_the_lowest": false, "mass_weighted_distortion_angstrom_root_u": 5.2, "note": "The two charges differ in their bonds, so the distortion and any relaxation energy include that rebonding, which may have a barrier.", "from the edges of 4H-SiC, eV": {"over_valence": 2.19, "under_conduction": 0.95}, "from the edges of amorphous SiO₂, eV": {"over_valence": 4.8, "under_conduction": 2.67}, "at the fixed atoms of charge 0": {"vertical_level_eV": 0.71, "relaxation_energy_eV": 1.48}, "eV in a cell of twice the area": 2.18}}, {"charges": "+1/−1", "eV": {"HSE06": 2.02, "HISS": 2.37, "TASK": 1.29, "r²SCAN": 1.48}, "against 4H-SiC": {"in the gap": ["HSE06", "HISS", "TASK", "r²SCAN"]}, "in_HSE06": {"both_charges_can_be_the_lowest": true, "mass_weighted_distortion_angstrom_root_u": 10.3, "note": "The two charges differ in their bonds, so the distortion and any relaxation energy include that rebonding, which may have a barrier.", "from the edges of 4H-SiC, eV": {"over_valence": 2.02, "under_conduction": 1.12}, "from the edges of amorphous SiO₂, eV": {"over_valence": 4.63, "under_conduction": 2.84}, "eV in a cell of twice the area": 2.02}}, {"charges": "0/−1", "eV": {"HSE06": 1.85, "HISS": 2.19, "TASK": 1.46, "r²SCAN": 1.33}, "against 4H-SiC": {"in the gap": ["HSE06", "HISS", "TASK", "r²SCAN"]}, "in_HSE06": {"both_charges_can_be_the_lowest": false, "mass_weighted_distortion_angstrom_root_u": 10.2, "note": "The two charges differ in their bonds, so the distortion and any relaxation energy include that rebonding, which may have a barrier.", "from the edges of 4H-SiC, eV": {"over_valence": 1.85, "under_conduction": 1.29}, "from the edges of amorphous SiO₂, eV": {"over_valence": 4.46, "under_conduction": 3.01}, "at the fixed atoms of charge 0": {"vertical_level_eV": 3.28, "relaxation_energy_eV": 1.43}, "eV in a cell of twice the area": 1.87}}], "U = E(q+1) + E(q−1) − 2E(q), in eV, by q": {"0": {"HSE06": -0.34, "HISS": -0.36, "TASK": 0.35, "r²SCAN": -0.29}}, "charge_states": [{"charge": "+1", "formation_energy_eV": {"HSE06": -0.57, "HISS": -0.87, "r²SCAN": -0.08}, "in_HSE06": {"net_spin_moment_mu_B": 0, "atoms": [{"atom": "H281", "bonds_angstrom": {"O233": 0.975}, "iao_charge": 0.43}], "new_bonds_angstrom": {"O233–H281": 0.98}, "largest_move_of_a_host_atom_angstrom": {"within 5 Å": 0.18, "beyond": 0.06}, "included_correction_for_periodic_images_eV": 0.14, "near_atoms_angstrom": {"O221": [-1.44, 0.42, -2.14], "H281": [2.35, -0.95, -1.59], "O233": [2.28, -0.06, -1.99], "O227": [0.61, -2.61, 1.67], "O277": [-2.41, 2.02, -0.3], "O219": [2.35, -0.42, 2.07], "Si203": [-2.79, 0.85, -1.31], "O250": [-1.33, 2.43, 2.02], "H183": [-0.21, -2.58, -2.28], "O265": [2.51, 2.35, -0.39], "Si218": [2.11, -2.04, 1.97], "O261": [0.93, 2.63, -2.3], "Si198": [3.27, 1.12, -1.08], "O279": [-3.61, -0.3, -0.5], "O259": [2.98, -2.37, 0.61], "Si195": [-2.72, 2.49, 1.2], "O243": [3.94, 0.3, 0.09]}}, "change of HSE06's formation energy in a cell of twice the area, eV": 0.01, "higher_forms_without_the_electronic_search": {"r²SCAN": [{"eV_higher": 0.06, "net_spin_moment_mu_B": 0, "new_bonds_angstrom": {"O261–H281": 0.98}}, {"eV_higher": 0.42, "net_spin_moment_mu_B": 0, "new_bonds_angstrom": {"H183–H281": 0.76}, "broken_bonds_angstrom": {"Si179–H183": 2.26}}, {"eV_higher": 0.46, "net_spin_moment_mu_B": 0, "new_bonds_angstrom": {"H183–H281": 0.74}, "broken_bonds_angstrom": {"Si179–H183": 5.61}}]}}, {"charge": "0", "formation_energy_eV": {"HSE06": 1.62, "HISS": 1.68, "r²SCAN": 1.55}, "in_HSE06": {"net_spin_moment_mu_B": 1, "atoms": [{"atom": "H281", "bonds_angstrom": {"H183": 0.745}, "iao_charge": 0.0}, {"atom": "Si179", "bonds_angstrom": {"C153": 1.89, "C163": 1.899, "C165": 1.909}, "bond_angles_degrees": [109.1, 110.3, 114.0], "iao_charge": 0.74, "iao_charge_in_the_clean_stack": 0.9}, {"atom": "H183", "bonds_angstrom": {"H281": 0.745}, "iao_charge": 0.0, "iao_charge_in_the_clean_stack": -0.12}], "new_bonds_angstrom": {"H183–H281": 0.74}, "broken_bonds_angstrom": {"Si179–H183": 5.32}, "largest_move_of_a_host_atom_angstrom": {"within 5 Å": 4.15, "beyond": 0.01}, "hirshfeld_spins": {"Si179": 0.6}, "hyperfine_couplings_MHz": [{"atom": "Si179", "isotope": "Si-29", "isotropic": -582.0, "principal_values": [-725.4, -510.5, -510.0]}, {"atom": "Si148", "isotope": "Si-29", "isotropic": -35.1, "principal_values": [-41.0, -32.6, -31.8]}, {"atom": "C165", "isotope": "C-13", "isotropic": 27.7, "principal_values": [22.6, 22.9, 37.5]}, {"atom": "Si150", "isotope": "Si-29", "isotropic": -31.1, "principal_values": [-36.5, -28.9, -28.0]}], "localised_orbitals": [{"eV": 0.96, "spin": "up", "filling": 1.0, "share_on_the_near_atoms": 0.74, "largest_shares": {"Si179": 0.52}}, {"eV": 3.26, "spin": "down", "filling": 0.0, "share_on_the_near_atoms": 0.56, "largest_shares": {"Si179": 0.41}}], "included_correction_for_periodic_images_eV": 0.0, "near_atoms_angstrom": {"H281": [0.0, 0.0, 0.0], "H183": [0.06, 0.28, 0.69], "O221": [-1.44, 0.43, -2.16], "O233": [2.22, 0.0, -2.07], "O227": [0.64, -2.62, 1.66], "O277": [-2.42, 2.03, -0.32], "O219": [2.38, -0.44, 2.07], "Si203": [-2.78, 0.85, -1.34], "O250": [-1.32, 2.42, 2.0], "O265": [2.49, 2.29, -0.46], "Si218": [2.13, -2.04, 1.94], "Si198": [3.17, 1.01, -1.19], "O279": [-3.59, -0.31, -0.52], "O261": [0.87, 2.71, -2.34], "Si195": [-2.71, 2.49, 1.17], "O243": [3.92, 0.28, 0.03], "O259": [3.04, -2.41, 0.64], "C165": [0.27, -0.78, -4.31], "Si179": [-0.18, -2.57, -3.8], "C163": [-1.87, -3.16, -4.43], "C153": [1.15, -3.77, -4.41]}}, "change of HSE06's formation energy in a cell of twice the area, eV": 0.0, "higher_forms_without_the_electronic_search": {"r²SCAN": [{"eV_higher": 0.05, "net_spin_moment_mu_B": 1, "new_bonds_angstrom": {"H183–H281": 0.74}, "broken_bonds_angstrom": {"Si179–H183": 3.28}}, {"eV_higher": 0.71, "net_spin_moment_mu_B": 1}, {"eV_higher": 0.8, "net_spin_moment_mu_B": 1, "new_bonds_angstrom": {"O221–H281": 0.96}, "broken_bonds_angstrom": {"Si180–O221": 3.05}}, {"eV_higher": 1.17, "net_spin_moment_mu_B": 1}]}}, {"charge": "−1", "formation_energy_eV": {"HSE06": 3.47, "HISS": 3.86, "r²SCAN": 2.88}, "in_HSE06": {"net_spin_moment_mu_B": 0, "atoms": [{"atom": "H281", "bonds_angstrom": {"Si194": 1.45}, "iao_charge": -0.18}, {"atom": "Si194", "bonds_angstrom": {"H281": 1.45, "O261": 1.603, "O265": 1.619, "O248": 1.62}, "bond_angles_degrees": [103.8, 105.7, 108.0, 108.1, 113.5, 117.9], "iao_charge": 1.58, "iao_charge_in_the_clean_stack": 1.81}, {"atom": "O253", "bonds_angstrom": {"Si168": 1.55}, "iao_charge": -1.02, "iao_charge_in_the_clean_stack": -0.9}], "new_bonds_angstrom": {"Si194–H281": 1.45}, "broken_bonds_angstrom": {"Si194–O253": 3.62}, "largest_move_of_a_host_atom_angstrom": {"within 5 Å": 1.51, "beyond": 0.51}, "included_correction_for_periodic_images_eV": 0.1, "near_atoms_angstrom": {"H281": [-0.14, 1.56, -0.16], "O221": [-1.46, 0.49, -2.15], "Si194": [0.76, 2.57, -0.68], "O233": [2.23, -0.03, -2.06], "O265": [2.25, 2.06, -0.29], "O219": [2.39, -0.47, 1.98], "O227": [0.58, -2.6, 1.7], "Si203": [-2.82, 0.88, -1.34], "O277": [-2.52, 2.08, -0.31], "O250": [-1.37, 2.38, 2.01], "H183": [-0.19, -2.6, -2.28], "Si198": [3.14, 1.02, -1.16], "Si218": [2.11, -2.08, 1.89], "O261": [0.79, 2.64, -2.28], "O279": [-3.59, -0.29, -0.5], "O259": [2.9, -2.54, 0.57], "Si195": [-2.77, 2.5, 1.2], "O243": [4.01, 0.3, 0.0], "O248": [0.29, 4.01, -0.12], "O253": [3.09, 4.92, -2.15], "Si168": [3.24, 4.85, -3.69]}}, "change of HSE06's formation energy in a cell of twice the area, eV": 0.03, "higher_forms_without_the_electronic_search": {"r²SCAN": [{"eV_higher": 0.41, "net_spin_moment_mu_B": 0, "new_bonds_angstrom": {"Si203–H281": 1.51}}, {"eV_higher": 0.59, "net_spin_moment_mu_B": 0, "new_bonds_angstrom": {"Si198–H281": 1.5}}, {"eV_higher": 0.78, "net_spin_moment_mu_B": 0, "new_bonds_angstrom": {"Si172–H281": 1.83, "Si180–H281": 1.67}}, {"eV_higher": 1.0, "net_spin_moment_mu_B": 0, "new_bonds_angstrom": {"H183–H281": 0.74}, "broken_bonds_angstrom": {"Si179–H183": 5.03}}, {"eV_higher": 1.03, "net_spin_moment_mu_B": 0, "new_bonds_angstrom": {"H183–H281": 0.75}, "broken_bonds_angstrom": {"Si179–H183": 3.13}}, {"eV_higher": 1.19, "net_spin_moment_mu_B": 0, "new_bonds_angstrom": {"Si167–H281": 1.7}}, {"eV_higher": 2.17, "net_spin_moment_mu_B": 0, "new_bonds_angstrom": {"O221–H281": 0.96}, "broken_bonds_angstrom": {"Si180–O221": 2.96}}, {"eV_higher": 2.8, "net_spin_moment_mu_B": 0, "new_bonds_angstrom": {"Si195–Si203": 2.3, "O221–H281": 1.22, "O277–H281": 1.11}, "broken_bonds_angstrom": {"Si195–O277": 2.88, "Si203–O221": 3.14}}]}}], "agreement_of_the_functionals": {"formation_energies_of_one_sign": "3 of 3"}, "run_times": ["r²SCAN relaxation in our DFT code, 37 runs (280 to 281 atoms): 40 to 962 s each on 16 vCPUs (AMD EPYC, AMD EPYC 9755, Intel Xeon, Intel Xeon 6975P-C).", "search of the defect's forms with the learned potential PET-MAD, 2 runs (281 atoms): 534 to 742 s each on 16 vCPUs (AMD EPYC).", "r²SCAN single point with a search for lower states in our DFT code, 6 runs (280 to 281 atoms): 90 to 346 s each on 16 vCPUs (AMD EPYC, Intel Xeon, Intel Xeon 6975P-C).", "r²SCAN rough single points on the proposed forms in our DFT code, 5 runs (281 atoms): 17 to 133 s each on 16 vCPUs (AMD EPYC, Intel Xeon).", "relaxations with a learned potential, and not DFT, 6 runs (281 atoms): 9 to 14 s each on one shared H100.", "HSE06 relaxation in our DFT code, 4 runs (280 to 281 atoms): 222 to 620 s each on 16 vCPUs (AMD EPYC).", "HSE06 single point with a search for lower states in our DFT code (280 atoms): 31 s on one H200.", "HSE06 single point with a search for lower states in our DFT code, 5 runs (281 atoms): 413 to 1,645 s each on 32 vCPUs (AMD EPYC, Intel Xeon).", "HISS single point with a search for lower states in our DFT code, 3 runs (281 atoms): 662 to 1,773 s each on 32 vCPUs (AMD EPYC, Intel Xeon).", "HISS single point with a search for lower states in our DFT code (280 atoms): 70 s on one H200.", "TASK single point with a search for lower states in our DFT code, 4 runs (280 to 281 atoms): 89 to 806 s each on 16 vCPUs (AMD EPYC, Intel Xeon).", "HSE06 relaxation in our DFT code (560 atoms): 70 s on one H200.", "HSE06 relaxation in our DFT code, 3 runs (561 atoms): 35 to 55 s each on one H100."]}